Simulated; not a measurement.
{"fragment": "CH3CH(CH2)CH3", "formula": "C4H9", "covered_by": "Al(CH3)*, 6 in the cell, or 4.4 a nm²", "abbreviations": {"CH3CH(CH2)CH3": "isobutyl, C4H9"}, "face": "γ-TiAl(110)", "about": "Part of a network of reactions for the thermal atomic layer deposition of TiAl on itself. The slab was cut from the crystal at rev-vdW-DF2's lattice (a = 2.808, c = 4.064 Å), and is 8.4 Å thick, with its lowest 57% of atoms held and Al outermost. Its indices are those of the usual four-atom cell, whose a is √2 times that one. In rev-vdW-DF2 it had the lowest surface energy, by only 1 to 3%, of 8 endings of 5 low-index faces that aren't polar, each in its smallest cell, at chemical potentials midway between those of the film's equilibria with its two neighbouring solids. In rev-vdW-DF2's tests of this slab with Cl, CO and an adatom, a finer k-mesh than the energies' moved an energy of adsorption by up to 0.02 eV (1.3%), a wider cell (where the site was the same) by 0.02 eV (1.4%), and more held layers by 0.09 eV (6.0%), where the percentages are of those energies' mean size. The film is taken to be this form of the crystal, though it may grow in another, or be amorphous. The clean slab has no moment in rev-vdW-DF2, but r²SCAN+rVV10 has a magnetic state that is 5 meV an atom lower, which isn't used.", "method": "Plane-wave PAW DFT in our DFT code. rev-vdW-DF2 made the structures and vibrations, from starts that learned potentials proposed, and r²SCAN+rVV10, optB88-vdW and RPBE are single points on those structures. optB88-vdW is close kin to rev-vdW-DF2, so their agreement shows little. RPBE has no dispersion, so it binds large fragments too weakly, to the slab and to each other. A star marks what is adsorbed. Energies are electronic, with no zero-point energy unless they say so. PET-MAD ran with D3 dispersion. The slab is Al48Ti36, with its lowest 48 atoms held, in a cell of 1.37 nm² by 27.5 Å, with a dipole correction. Its k-mesh is 2×2 shifted for structures and 3×3 for energies, which are extrapolated from a Gaussian smearing of 0.2 eV. Each energy had a search for lower electronic states. rev-vdW-DF2's also tested for a magnet, and the other methods have spin only where it found one. In a bond or a structure the slab's atoms are marked (s) and the layer's (l), and z is from the slab's highest atom under the layer alone. Atoms count as bonded within 1.22 times the sum of their covalent radii plus 0.1 Å, and hollows of different stacking aren't told apart. Wavenumbers are with the slab held still, so by the reduced mass the stretch of a bond to one of its atoms is too low, by up to about half where that atom is much the lighter. The layer is held still too, so the stretch of a heavy atom's bond to one of its light atoms can be several times too low. The layer's copies are spectators, and whatever the equation names is added to them. Every structure has that same count, which stay whole on the slab but are arranged anew, and its energy is taken against the layer alone, as its own search arranged it, which needn't be the lowest way. What is added can squeeze the spectators into the rest of a small cell, which can cost more than on a wide face at this coverage. Only a metal atom that is added, bare or in a complex, may bond to spectators, and not if one of its ligands is their like. Any other bond to one counts as another species, and so as another step. Whether such a layer would form, or last at a process's temperature, isn't tested here.", "the_layer_alone_in_rev-vdW-DF2": {"copies_by_their_bonds": {"Al to 4 Al and 1 Ti": 6}}, "known_errors": ["Against 9 binding energies of H, O and small molecules on Ru, Rh and Ir, derived from measurements, the mean absolute error was 0.33 eV (29% of the mean size) in rev-vdW-DF2, 0.49 (43%) in r²SCAN+rVV10, 0.33 (29%) in optB88-vdW and 0.29 (25%) in RPBE. In rev-vdW-DF2, all of them were too strong. RPBE's error is mostly that of NH₃ and two alkanes, which it binds too weakly or not at all. In rev-vdW-DF2, 7 differences between them of over 0.2 eV (0.61 on average) were 25% off, and 100% had the right sign. So rev-vdW-DF2 missed our pass mark (0.2 eV and 25%, with differences under 50% off and 85% right in sign). Trends between faces are barely tested. No measured case had a halogen, a precursor or a large ligand, or was on Mo or a compound.", "That check is of clean faces. Among spectators only two values were checked, water's binding among O on Ru and CO's barrier to burning among O on Rh (with 0.44 of a layer, against the measured 0.5), and the mean absolute error was 0.18 eV (20% of the mean size) in rev-vdW-DF2, 0.33 (37%) in r²SCAN+rVV10, 0.18 (21%) in optB88-vdW and 0.27 (30%) in RPBE. These are too few for a pass.", "A lower arrangement may exist. A fragment that is no step's reactant has seldom had such a start.", "Of 161 random states and tops on covered faces, a search twice as long from another seed found one lower by over 0.1 eV for 29 (18%), by 1.12 eV at most, and only a higher one for 25. It found one for 1 of the 2 that had none.", "In 14 random cases with no spin in the narrower cells, VASP's r²SCAN+rVV10 gave the saddles' heights over their two ends within 0.008 eV of this program's on average (1.0% of their mean size), and 0.04 eV at worst."], "search": "The learned potential PET-MAD relaxed 68 starts, and then 32 changes to the lowest. Some were set aside, as it bonded to a spectator (8 starts). Another learned potential relaxed the lowest again. DFT relaxed 5 of the proposed structures.", "reaction": "4 CH4(g) → CH3CH(CH2)CH3* + 3.5 H2(g)", "its_energy_eV": {"covered": {"rev-vdW-DF2": 2.41, "r²SCAN+rVV10": 2.81, "optB88-vdW": 2.26, "RPBE": 3.9, "range": "1.64 eV, 58% of their mean size (0.55 eV without RPBE)", "signs": "agree"}, "clean": {"rev-vdW-DF2": 2.36, "r²SCAN+rVV10": 2.71, "optB88-vdW": 2.27, "RPBE": 3.35}}, "rise_from_the_clean_face_eV": {"rev-vdW-DF2": 0.05, "r²SCAN+rVV10": 0.1, "optB88-vdW": -0.01, "RPBE": 0.55, "range": "0.56 eV, 315% of their mean size (0.11 eV without RPBE)", "signs": "too near zero to tell"}, "in_rev-vdW-DF2": {"bonded": "C to 1 Al", "bonded_on_the_clean_face": "C to 1 Al", "bonds_to_the_slab_Å": {"C1–Al(s)": [2.08]}, "own_bonds_Å": {"C1–C4": 1.53, "C4–C6": 1.53, "C4–C10": 1.53}, "bader_charge_e": "not given, as its basins were doubtful", "work_function_eV": {"the_layer_alone": 4.02, "with_it": 4.08}, "to_the_nearest_spectators_Å": ["H12–C(l) 2.86", "H13–H(l) 2.87", "H11–Al(l) 2.88"], "structure_Å": "C1 0.00 0.00 2.42; H2 0.10 -1.10 2.30; H3 -1.08 0.13 2.62; C4 0.81 0.41 3.66; H5 0.83 1.51 3.72; C6 0.15 -0.12 4.94; H7 0.72 0.17 5.83; H8 -0.87 0.26 5.05; H9 0.10 -1.22 4.92; C10 2.25 -0.10 3.57; H11 2.76 0.25 2.65; H12 2.27 -1.20 3.53; H13 2.85 0.22 4.43; Al(s) 0.33 0.62 0.46; C(l) 2.28 -4.05 3.24; H(l) 5.27 1.55 3.64; Al(l) 2.31 2.76 1.32"}, "run_times": ["a search for a fragment's layers with the learned potential PET-MAD (204 atoms): 15,503 s on 16 vCPUs (AMD EPYC).", "anneals by molecular dynamics, and relaxations with a learned potential, and not DFT (114 atoms): 126 s on one shared H100.", "relaxations with a learned potential, and not DFT, 2 runs (114 to 127 atoms): 1 to 4 s each on one shared H100.", "rev-vdW-DF2 relaxation of a slab in our DFT code, 10 runs (114 to 127 atoms): 188 to 573 s each on 16 vCPUs (AMD EPYC, Intel Xeon).", "rev-vdW-DF2 single point on a slab in our DFT code, with a search for lower electronic states, 3 runs (114 to 127 atoms): 63 to 992 s each on 16 vCPUs (AMD EPYC, Intel Xeon).", "a search for a fragment's poses with the learned potential PET-MAD (97 atoms): 536 s on 16 vCPUs (Intel Xeon).", "a search for a fragment's poses among spectators with the learned potential PET-MAD (127 atoms): 927 s on 16 vCPUs (AMD EPYC).", "r²SCAN+rVV10 single point on a slab in our DFT code, with a search for lower electronic states, 2 runs (114 to 127 atoms): 249 to 891 s each on 16 vCPUs (AMD EPYC, Intel Xeon).", "optB88-vdW single point on a slab in our DFT code, with a search for lower electronic states, 2 runs (114 to 127 atoms): 85 to 138 s each on 16 vCPUs (AMD EPYC, Intel Xeon).", "RPBE single point on a slab in our DFT code, with a search for lower electronic states, 2 runs (114 to 127 atoms): 64 to 161 s each on 16 vCPUs (AMD EPYC, Intel Xeon).", "rev-vdW-DF2 force constants of an adsorbate by finite differences in our DFT code, 3 runs (127 atoms): 476 to 824 s each on 16 vCPUs (AMD EPYC, Intel Xeon)."]}